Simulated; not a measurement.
{"formula": "KCaAlTe3", "space_group": "Cmcm", "property": "band gap", "method": {"name": "HSE06, without phonons or spin–orbit coupling, but for the values that name the coupling", "program": "dft", "known_error": "In our tests on 150 semiconductors to which it gave 1 to 4 eV, HSE06 missed the measured gap by 0.3 eV on average, and was up to about 1 eV too narrow in ionic ones."}, "notes": ["The change that spin–orbit coupling makes to the gap is from HSE06 made self-consistent with it.", "In our tests on 16 gaps under 4 eV, HSE06 with the coupling was 0.2 eV narrower than measured on average, and it can be 1 eV narrower in an ionic crystal."], "values": {"band_gap_eV": 1.98, "gap_type": "direct", "valence_top_at": "Γ", "conduction_bottom_at": "Γ", "least_direct_gap_eV": 1.98, "band_gap_with_spin_orbit_eV": 1.82, "least_direct_gap_with_spin_orbit_eV": 1.82}, "structure": {"cell": {"a": 4.368, "b": 15.488, "c": 12.083}, "sites": [["K", "4c", 0, 0.2534, 0.25], ["Ca", "4a", 0, 0, 0], ["Al", "4c", 0, 0.5443, 0.25], ["Te", "4c", 0, 0.9359, 0.25], ["Te", "8f", 0, 0.3645, 0.5718]], "relaxed_in": "r²SCAN+rVV10", "starting_structure": "a calculated one from the Alexandria database"}, "ground_state": {"method": "r²SCAN+rVV10", "program": "dft", "energy_above_hull_meV_per_atom": 35, "band_gap_eV": 1.63, "band_gap_with_spin_orbit_eV": 1.5, "magnetic_order": "none"}, "run_times": {"this_property": ["HSE06 single point with band energies (12 atoms, 24 k-points, bands at 2 k-points): 29 s on 16 vCPUs (Intel Xeon).", "HSE06 single point (12 atoms, 12 k-points): 11 s on 16 vCPUs (Intel Xeon).", "HSE06+SOC single point (12 atoms, 12 k-points): 96 s on 16 vCPUs (Intel Xeon).", "Together these used 36 vCPU-minutes."]}}